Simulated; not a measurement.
{"formula": "CuIr2O6", "space_group": "P4_2/mnm", "property": "Mössbauer parameters", "of": {"nucleus": "193Ir"}, "method": {"name": "r²SCAN", "program": "dft", "known_error": "These runs use the DFT code's usual PAW data, as the ground state did."}, "notes": ["The hyperfine field rests on the calculated magnetic order, leaves out its orbital and dipolar parts, which can be as large, and isn't given as a value. It has hardly been tested at this nucleus, and may be several times off.", "Spin–orbit coupling is left out, which can move the gradients at and beside Ir. In our tests it moved some heavy elements' by next to nothing, and Bi's in Bi₂Se₃ by over half.", "The gradients are those of the magnetic state, whose order, uneven filling of the orbitals or slight distortion can give a site a gradient or an asymmetry that the structure's symmetry forbids.", "A range runs over a site's atoms, which the magnetic state makes differ.", "The remaining notes are on the crystal's structure and ground state.", "r²SCAN+U can choose the wrong magnetic order, or give one to a crystal that really has none."], "caution": "The crystal's structure or ground state is in some doubt; see the notes after the results.", "structure": {"cell": {"a": 4.461, "c": 9.385}, "sites": [["Cu", "2a", 0, 0, 0], ["Ir", "4e", 0, 0, 0.3324], ["O", "4f", 0.3088, 0.3088, 0], ["O", "8j", 0.3025, 0.3025, 0.3292]], "relaxed_in": "r²SCAN+U (U = 3 eV on Cu)", "starting_structure": "a guess, made by putting other elements into another crystal's structure, and relaxing or resizing it with learned potentials"}, "values": {"sites": {"Ir": {"isomer_shift_mm_per_s": -0.19, "quadrupole_splitting_mm_per_s": {"from": -2.81, "to": -2.66}, "Vzz_1e21_V_per_m2": {"from": -17.8, "to": -17.0}, "asymmetry": {"from": 0.3, "to": 0.35}, "Vzz_axis": "along c", "contact_hyperfine_field_T": null}}}, "ground_state": {"method": "r²SCAN+U", "program": "dft", "energy_above_hull_meV_per_atom": 0, "magnetic_order": "antiferromagnetic"}, "notes_on_the_results": {"notes": ["The parameters are for atoms at rest. Velocities are for the γ ray of 73 keV. They are calculated without the U, on the structure and in the magnetic order that r²SCAN+U gave. The splitting has the sign of eQVzz, for the ground level's tabulated quadrupole moment Q of +751 mb (Stone, IAEA, INDC(NDS)-0833, 2021).", "At Ir the calculation gives a contact hyperfine field of size 8.8 T.", "By Löwdin's projections in the DFT code, Ir's d orbitals hold 6.84 electrons, and dxy + dx²−y² − (dxz + dyz)/2 − dz² is −0.11, with z along the axis of Vzz. These counts move charge from anions to cations, so they compare only between sites with like neighbours, and to about 0.03 electron. A positive imbalance makes Vzz more positive, but uneven p orbitals, which aren't counted, often outweigh it.", "The isomer shift is against Ir metal, from the density at the nucleus by a straight line that is fitted to the measured shifts of 7 sites. So few sites make the known error itself unsure, and five of them are complex ions, which we calculated in salts of our own choice.", "The remaining notes are on the crystal's structure and ground state.", "The electrons with a U may settle in several states, and this is the lowest that a search found in this cell.", "The crystal comes out as a metal with its U, which suits insulators: a U favours moments, and an order of charges or orbitals that would open a gap can be missed."]}, "run_times": {"this_property": ["r²SCAN single point with electric field gradients (36 atoms, 256 k-points, spin-polarised): 1.9 min on 16 vCPUs (Intel Xeon).", "r²SCAN single point with electric field gradients on a coarser k-mesh as a check (36 atoms, 147 k-points, spin-polarised): 5.0 min on 4 vCPUs (Intel Xeon).", "r²SCAN single point (36 atoms, 32 k-points, spin-polarised): 71 s on 4 vCPUs (AMD EPYC).", "r²SCAN single point, 2 runs (36 atoms, 243 k-points, spin-polarised): 1.8 to 2.1 min each on 16 vCPUs (AMD EPYC).", "Together these used 1.9 vCPU-hours."]}}